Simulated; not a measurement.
{"formula": "YCo2Ge2", "space_group": "I4/mmm", "property": "magnetic moments under pressure", "method": {"name": "r²SCAN, from cells of slightly less and more volume with the shape and atoms relaxed, at 0 K", "program": "dft", "known_error": "In our tests of r²SCAN on three strongly magnetic metals, the net moment's fall with pressure was within 12% of the measured one in two of them, but three times too small in YFe₂, and in 29 crystals whose d ln m/d ln V was 1 or more, another meta-GGA found no magnetic order in half, and typically differed by a factor of two in the rest."}, "notes": ["The remaining notes are on the crystal's structure and ground state.", "r²SCAN can give a metal moments that are too large, or that the real one lacks, and can choose the wrong order."], "caution": "The crystal's structure or ground state is in some doubt; see the notes after the results.", "structure": {"cell": {"a": 4.003, "c": 9.853}, "sites": [["Y", "2a", 0, 0, 0], ["Co", "4d", 0, 0.5, 0.25], ["Ge", "4e", 0, 0, 0.3694]], "relaxed_in": "r²SCAN", "starting_structure": "a calculated one from the Materials Project"}, "values": {"log_moment_slope_with_log_volume": 3.54, "hydrostatic_bulk_modulus_GPa": 122}, "ground_state": {"method": "r²SCAN", "program": "dft", "energy_above_hull_meV_per_atom": 0, "magnetic_order": "antiferromagnetic"}, "notes_on_the_results": {"notes": ["With 2% less and more volume (steps of 0.02 in ln V), and the shape and atoms relaxed, in the same magnetic order, the pressure changes by +2.55 and −2.32 GPa, which is a bulk modulus of 122 GPa. Each 1% of volume changes a by 0.36% and c by 0.28%.", "The integral of the spin density's size, which is 0.44 μB per atom, changes by −7.27% when squeezed and by +6.87% when stretched, so d ln m/d ln V is 3.54.", "The remaining notes are on the crystal's structure and ground state.", "In its magnetic order, a distortion strains the crystal by up to 1.1%, which is averaged out in the structure that is given."]}, "run_times": {"this_property": ["r²SCAN relaxation in a fixed cell, 6 runs (10 atoms, 560 k-points, spin-polarised): from 19 s (1 step) to 36 s (3 steps) on 16 vCPUs (AMD EPYC), summing to 2.8 min."]}}